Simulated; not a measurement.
{"formula": "La3YO6", "space_group": "Ia-3", "property": "orbital make-up of the electronic states", "method": {"name": "r²SCAN, with Löwdin's projections of the states", "program": "our DFT code", "known_error": "In our tests on 61 crystals, our DFT code and VASP agreed within 0.05 eV on a centre and 1 point on a share nine times in ten, but another choice of orbitals often changes a share by 10 to 60% of itself, and typically moves a centre by 0.1 eV, or by 0.3 for an early metal's d and 0.7 for a metal's p."}, "notes": ["Our DFT code projects the states on free atoms' orbitals, made orthogonal by Löwdin's method, and our own script averages over energy, so counts and shares are approximate.", "A shell's centre is the mean energy of the middle 80% of its filled states, over all its element's atoms, and its marks are the means around their 10% and 90% points. Its count includes its share of the bonds, so a formally empty shell has one too.", "What a shell has below the lowest energy that is counted, as in the 2s bands of N, O and F, is left out, so its count can be short.", "Energies are from the valence-band top, and states are counted down to −12 eV. A shell may have gaps between its marks, so its centre is a mean and needn't be a level. Weight in a distant band can pull a mark far out, and the centre too.", "The shares of the highest filled and the lowest empty state are means over any states that are degenerate with them. Those within 0.3 eV can differ, since a flatter band nearby can outweigh that state.", "The d shells of La and Y are wide enough to take in part of the neighbours' states, so their weight in the filled states can be too high.", "The f shell of La is empty in the free atom, so its count is mixed in from other states, and its weight in the filled states depends much on the projection.", "r²SCAN puts the empty f levels of La too low, so their share of the lowest empty states can be too high.", "The remaining notes are on the crystal's structure and ground state.", "The gap in r²SCAN is typically 20 to 30% too narrow, by our tests."], "caution": "Some of these results are doubtful; see the notes after them.", "structure": {"cell": {"a": 11.192}, "sites": [["La", "24d", 0.2815, 0, 0.25], ["Y", "8a", 0, 0, 0], ["O", "48e", 0.0954, 0.1343, 0.6266]], "relaxed_in": "r²SCAN", "starting_structure": "an ordered model of a disordered alloy, made by putting other elements into a structure from the Materials Project or the Crystallography Open Database and relaxing it with the learned potential PET-OMat"}, "values": {"filled_shells": {"La 5d": {"electrons_per_atom": 1.2, "centre_eV": -1.8, "lower_mark_eV": -2.5, "upper_mark_eV": -0.8}, "La 4f": {"electrons_per_atom": 0.2, "centre_eV": -0.96, "lower_mark_eV": -2.0, "upper_mark_eV": -0.3}, "Y 4d": {"electrons_per_atom": 1.1, "centre_eV": -1.78, "lower_mark_eV": -2.4, "upper_mark_eV": -0.8}, "O 2p": {"electrons_per_atom": 4.8, "centre_eV": -1.31, "lower_mark_eV": -2.3, "upper_mark_eV": -0.4}}, "shares_within_0.3_eV_of_the_valence_band_top_percent": {"O 2p": 89, "La 4f": 3, "La 5d": 1, "Y 4d": 1, "the rest": 6}, "shares_within_0.3_eV_of_the_conduction_band_bottom_percent": {"La 5d": 26, "La 4f": 12, "O 2p": 9, "Y 4d": 7, "the rest": 46}, "shares_of_the_highest_filled_state_percent": {"O 2p": 90, "La 4f": 2, "La 5d": 1, "the rest": 7}, "shares_of_the_lowest_empty_state_percent": {"La 5d": 23, "La 4f": 11, "O 2p": 7, "Y 4d": 7, "the rest": 52}}, "ground_state": {"method": "r²SCAN", "program": "our DFT code", "energy_above_hull_meV_per_atom": 23, "magnetic_order": "none"}, "notes_on_the_results": {"notes": ["The rest of the states lies in shells that aren't named, such as most elements' outer s, or in no orbital, as between the atoms. At the conduction-band bottom it is so large that the named shells are a poor description. Most metals' empty p shells aren't projected on, so their neighbours' counts and shares take in part of that weight.", "The remaining notes are on the crystal's structure and ground state.", "Another structure of this formula, one built by analogy in space group R-3, lies 20 meV per atom below the crystal."]}, "run_times": {"this_property": ["Our DFT code, r²SCAN single point with density of states (40 atoms, 4×4×4 k-mesh, 7×7×7 k-mesh for the density of states): 39 s on 16 vCPUs (AMD EPYC)."]}}